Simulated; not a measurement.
{"formula": "NiPt3", "space_group": "P6_3/mmc", "property": "relaxed structure and formation energy", "method": {"name": "r²SCAN", "program": "dft", "known_error": "On magnetic metals in our tests, it missed measured formation enthalpies by 0.08 eV per atom and volumes by 2% on average. Its competing phases and elements may have used any of our builds. Put on one zero, their energies agreed within 0.13 meV per atom in nine of ten, but about one magnetic run in fifty ended in another state."}, "notes": ["A learned potential took the relaxation's first steps, and DFT finished it. No distortion of lower symmetry was looked for, except any that an order of spins or orbitals brings, so the crystal may be unstable against one.", "The values with spin–orbit coupling rest on a further run, with no atom moved and the spins started along c. All the others leave it out.", "The hull is built from a list of measured and predicted phases of these elements, in the same method. Most of those were relaxed by a learned potential and then loosely by DFT, which in a few left the potential's cell as it was.", "In our tests the cohesive energies of 22 transition metals missed by 0.4 eV per atom on average, and a compound carries its elements' errors in proportion.", "The states at the Fermi level are averaged over about 0.1 eV.", "The formation energy is relative to ferromagnetic fcc Ni and fcc Pt.", "r²SCAN can give a metal moments that are too large, or that the real one lacks, and can choose the wrong order."], "caution": "Some of these results are doubtful; see the notes after them.", "structure": {"cell": {"a": 5.412, "c": 4.557}, "sites": [["Ni", "2c", "1/3", "2/3", 0.25], ["Pt", "6h", 0.8325, 0.665, 0.25]], "relaxed_in": "r²SCAN", "before_relaxation": {"source": "a calculated one from the Alexandria database", "space_group": "P6_3/mmc", "cell": {"a": 5.463, "c": 4.555}, "sites": [["Ni", "2c", "1/3", "2/3", 0.25], ["Pt", "6h", 0.8317, 0.6634, 0.25]]}}, "values": {"formation_energy_eV_per_atom": -0.02, "energy_above_hull_meV_per_atom": 81, "cohesive_energy_eV_per_atom": 5.44, "band_gap_eV": 0.0, "states_at_fermi_level_per_eV_per_atom": 1.08, "unenhanced_sommerfeld_coefficient_mJ_per_K2_per_mol_of_atoms": 2.53, "density_g_per_cm3": 18.5, "volume_Å3_per_atom": 14.45, "magnetic_order": "antiferromagnetic", "kind_of_order_is_decided_in_this_method": true, "net_moment_μB_per_formula_unit": 0.0, "formation_energy_with_spin_orbit_eV_per_atom": -0.012, "band_gap_with_spin_orbit_eV": 0.0, "states_at_fermi_level_with_spin_orbit_per_eV_per_atom": 1.15, "dimensions_of_bonding": 3, "is_polar": false, "nearest_neighbours_Å": {"Pt–Pt": 2.69, "Ni–Pt": 2.71}, "neighbours": {"Ni": "12 Pt (6 at 2.71 and 6 at 2.76 Å) [anticuboctahedron]", "Pt": "8 Pt (2 at 2.69, 2 at 2.72 and 4 at 2.77 Å) and 4 Ni (2 at 2.71 and 2 at 2.76 Å) [anticuboctahedron]"}, "shortest_distances_of_other_pairs_Å": {"Ni–Ni": 3.87}, "lowest_mixture_of_other_formulas": [{"formula": "Ni2Pt7", "space_group": "P-31m", "share_of_atoms": 0.75, "formation_energy_eV_per_atom": -0.093, "structure_is_from": "Alexandria"}, {"formula": "NiPt2", "space_group": "I4/mmm", "share_of_atoms": 0.25, "formation_energy_eV_per_atom": -0.125, "structure_is_from": "Alexandria"}], "energy_above_that_mixture_meV_per_atom": 81}, "notes_on_the_results": {"notes": ["Another structure of this formula, one built by analogy with a form of CoPt₃, in space group R-3m, lies 78 meV per atom below the crystal. That structure has a formation energy of −0.098 eV per atom and 14.4 Å³ per atom, and is listed with 4 atoms in its primitive cell. On its own mesh of k-points, that structure's gap is zero in r²SCAN.", "In its magnetic order, a distortion strains the crystal by up to 0.2%, which is averaged out in the structure that is given."]}, "run_times": {"relaxation_and_ground_state": ["The learned potential PET-OMat, first guess at the structure, which DFT may not use (8 atoms): 11 s on 4 vCPUs (AMD EPYC).", "r²SCAN single point, 7 runs (8 atoms): from 8 s (392 k-points, light settings) to 29 s (891 k-points, spin-polarised) on 4 vCPUs (AMD EPYC), summing to 1.9 min.", "r²SCAN single point, 7 runs (spin-polarised): from 7 s (16 atoms, 196 k-points, light settings) to 46 s (16 atoms, 550 k-points) on 16 vCPUs (AMD EPYC), summing to 2.9 min.", "r²SCAN relaxation, 5 runs (spin-polarised): from 10 s (8 atoms, 392 k-points, 5 steps) to 44 s (16 atoms, 160 k-points, 7 steps) on 16 vCPUs (AMD EPYC), summing to 1.7 min.", "r²SCAN single point with band energies (16 atoms, 550 k-points, bands at 195 k-points, spin-polarised): 71 s on 16 vCPUs (AMD EPYC).", "r²SCAN single point with density of states (16 atoms, 96 k-points, 768-point k-mesh for the density of states, spin-polarised): 38 s on 16 vCPUs (AMD EPYC).", "r²SCAN+SOC single point with density of states (16 atoms, 96 k-points, 768-point k-mesh for the density of states): 2.3 min on 16 vCPUs (AMD EPYC).", "Together these used 2.5 vCPU-hours."]}}